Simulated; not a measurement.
{"formula": "CdSiAs2", "space_group": "I-42d", "property": "surface energy and band edges", "of": {"face": "(1 1 0)", "termination": "As, with CdSi at 0.17 Å beneath it as cut"}, "method": {"name": "r²SCAN on a slab, with HSE06 for the band edges that are marked so", "program": "dft", "known_error": "In our tests on ten faces, ionisation energies were on average 0.4 eV off in HSE06 and 0.8 in r²SCAN, and up to 1.1 and 1.7 too low (MgO), and seven faces' affinities 0.3 and 0.4 eV off on average, and up to 0.9 and 1.2; the surface energy is untested."}, "notes": ["The band edges are the crystal's own, and leave out the face's states in the gap.", "The cut breaks 4.4 Cd–As (2.65 Å) and 4.4 Si–As (2.37 Å) bonds per nm², for the two new faces together.", "The slab is bare and stoichiometric. A learned potential (PET-OMat) chose its cut and starting positions, from which r²SCAN relaxed it, with its middle held. A reconstruction may have been missed."], "structure": {"cell": {"a": 5.918, "c": 10.934}, "sites": [["Cd", "4a", 0, 0, 0], ["Si", "4b", 0, 0, 0.5], ["As", "8d", 0.2905, 0.25, 0.125]], "relaxed_in": "r²SCAN", "starting_structure": "a calculated one from the Materials Project", "slab": {"atoms": 40, "thickness_A": 20.9, "surface_cell": {"a": 6.88, "b": 6.88, "gamma": 105.1}}}, "values": {"surface_energy_J_per_m2": 0.63, "ionisation_energy_eV": 5.13, "electron_affinity_eV": 4.04, "ionisation_energy_hse06_eV": 5.31, "electron_affinity_hse06_eV": 3.87, "gap_at_face_eV": 0.86, "empty_surface_states_below_conduction_bottom_eV": 0.24, "tensile_surface_stress_averaged_over_directions_N_per_m": 0.9, "outer_atoms_move_out_from_slab_middle_A": {"As": 0.36}}, "measured": ["Measured on CdSiAs2 (chalcopyrite, I-42d): electron affinity 3.85 eV."], "ground_state": {"method": "r²SCAN", "program": "dft", "energy_above_hull_meV_per_atom": 0, "magnetic_order": "none"}, "notes_on_the_results": {"notes": ["The remaining notes are on the crystal's structure and ground state.", "At its size, the gap in r²SCAN is typically 20 to 40% too narrow, by our tests, and can be under half the real one."]}, "run_times": {"this_property": ["The learned potential PET-OMat, first guess at the structure, which DFT may not use (8 atoms): 9 s on 4 vCPUs (AMD EPYC).", "The learned potential PET-OMat, screening and relaxations of candidate slabs, 3 runs (at most 128 atoms): from 53 s (1 face) to 3.3 min (13 faces) on 16 vCPUs (Intel Xeon), summing to 5.1 min.", "r²SCAN relaxation in a fixed cell, 8 runs (cell with vacuum): from 41 s (24 atoms, 9 k-points, 3 steps) to 19 min (64 atoms, 12 k-points, 7 steps) on 16 vCPUs (AMD EPYC), summing to 52 min.", "r²SCAN single point, 9 runs: from 9 s (8 atoms, 54 k-points) to 3.5 min (8 atoms, 1,040 k-points) on 4 vCPUs (Intel Xeon), summing to 8.4 min.", "r²SCAN single point, 18 runs: from 34 s (32 atoms, 12 k-points, cell with vacuum) to 17 min (64 atoms, 49 k-points, cell with vacuum) on 16 vCPUs, summing to 48 min.", "r²SCAN single point with band energies, 4 runs (cell with vacuum): from 86 s (40 atoms, 9 k-points, bands at 20 k-points) to 8.9 min (64 atoms, 15 k-points, bands at 17 k-points) on 16 vCPUs (AMD EPYC), summing to 24 min.", "r²SCAN single point with band energies (8 atoms, 75 k-points, bands at 1 k-point): 8 s on 4 vCPUs (Intel Xeon).", "HSE06 single point with band energies (8 atoms, 75 k-points, bands at 4 k-points): 95 s on 16 vCPUs (Intel Xeon).", "HSE06 single point, 3 runs (cell with vacuum): from 6.4 min (24 atoms, 4 k-points) to 62 min (48 atoms, 6 k-points) on 16 vCPUs, summing to 1.8 h.", "Together these used 65 vCPU-hours.", "These runs were for 6 cuts of its faces together."]}}